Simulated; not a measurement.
{"formula": "NaSrCrF6", "space_group": "P2_1/c", "property": "lattice thermal conductivity", "of": {"temperature_K": 600}, "method": {"name": "the phonons' Boltzmann equation with three-phonon, four-phonon and isotope scattering but none by spins, and wave-like tunnelling between branches, on forces from r²SCAN+U", "program": "The DFT code, phono3py 4.13 and FourPhonon 1.3, with our own scripts for the force constants", "known_error": "In our tests near 300 K, some in PBEsol, crystals that were too anharmonic for this method or had imaginary modes came out at 0.3 to 4 times the measured value."}, "notes": ["The forces are those of the ferromagnetic state that was calculated, at 0 K. Heat that the spins carry is left out, and so is their scattering of phonons. That scattering would lower the lattice's part, above all where the spins are disordered. In our test at 300 K, MnF₂, MnO and MnTe, and NiO and Fe₂O₃ with a U, came out at 0.7 to 1.4 times their measured conductivities, but Cr₂O₃ at 3.4 times.", "An element's sites are numbered in the order in which the structure lists them.", "Wavevectors q are in the reciprocal axes of the conventional cell.", "The remaining notes are on the crystal's structure and ground state.", "In our tests on five chlorides and bromides, the gap in r²SCAN with a U was up to 1.5 eV too narrow. We have tested no fluoride, whose gap may be several eV too narrow.", "r²SCAN+U can choose the wrong magnetic order, or give one to a crystal that really has none."], "caution": "Some of these results are doubtful; see the notes after them.", "values": {"conductivity_W_per_m_K": null}, "structure": {"cell": {"a": 5.566, "b": 9.248, "c": 9.6, "beta": 93.34}, "sites": [["Na", "4e", 0.2232, 0.0458, 0.3956], ["Sr", "4e", 0.2648, 0.6728, 0.5106], ["Cr", "4e", 0.2679, 0.0801, 0.7353], ["F", "4e", 0.0326, 0.0225, 0.8621], ["F", "4e", 0.0232, 0.1802, 0.6283], ["F", "4e", 0.1832, 0.5879, 0.124], ["F", "4e", 0.3554, 0.2384, 0.8516], ["F", "4e", 0.4976, 0.6297, 0.8939], ["F", "4e", 0.4946, 0.0257, 0.1517]], "relaxed_in": "r²SCAN+U (U = 1 eV on Cr)", "starting_structure": "a measured one from the Crystallography Open Database"}, "ground_state": {"method": "r²SCAN+U", "program": "dft", "energy_above_hull_meV_per_atom": 0, "magnetic_order": "ferromagnetic", "kind_of_order_is_decided_in_this_method": false}, "notes_on_the_results": {"notes": ["The conductivity isn't settled, since at 600 K the calculated widths of its phonons are on average 40.1% of their frequencies, counting none as over 100%, and we trust this perturbation theory only up to 8%. Without four-phonon scattering, whose calculated rates are unsure once they are so high, the mean width would be 25.8%. The fitted force constants give no imaginary phonon.", "The solution itself came to 0.68 W/(m K), as a mean over directions. That and the figures below may be far off, and count as no values. In our tests, crystals that were too anharmonic mostly came out at 0.4 to 0.9 times their measured conductivities, but CuI at 4 times. The force constants were fitted to the forces in 70 randomly displaced supercells, with Born charges found by perturbation theory with PBEsol+U, on the crystal as relaxed in that, with a U of 2.8 eV on Cr.", "By direction, the solution came to 0.71 W/(m K) along a, 0.63 along b and 0.68 along c.", "The heat capacity is 2.89 MJ/(m³ K). In displacements as large as classical thermal motion's, the cubic forces are 28% of the harmonic ones. The strongest bonds set that figure, which says little of a loosely held atom. Over all the modes, most of which carry little heat, the phonons' widths are on average 40.1% of their frequencies, and would be 25.8% without four-phonon scattering. Four-phonon collisions make 42% of the scattering of those that carry the heat.", "Half of the heat is carried by phonons below 134 cm⁻¹, and nine tenths below 570, in a spectrum that reaches 623 and whose widest gap runs from 352 to 436. Half is carried by free paths of over 0.13 nm, in modes that hold 5.8% of the heat capacity. Half is carried by phonons that are faster than 1.2 km/s, and half by those that live longer than 0.13 ps. These medians follow whichever modes still carry the heat, so more scattering can raise them.", "By frequency, in steps of 100 cm⁻¹ from zero, the shares of the heat are 41, 18, 9, 4, 7 and 18%, with 3% above 600. By branch, counted from the lowest at each wavevector, the first 6 carry 3, 14, 10, 3, 1 and 1%, and the other 102 together 68%.", "These are the 8 modes with the largest shares of the heat on this mesh of 175 wavevectors, each with its number of equivalent wavevectors, its frequency, speed and lifetime, and their joint share: branch 2 at q = (1/7, 0, 0), ×2, 23 cm⁻¹, 2.8 km/s, 1.7 ps, 5.1%; branch 3 at q = (0, 1/5, 0), ×2, 35 cm⁻¹, 4.4 km/s, 0.77 ps, 4.6%; branch 2 at q = (0, 1/5, 0), ×2, 22 cm⁻¹, 2.9 km/s, 1.00 ps, 2.7%; branch 2 at q = (1/7, 1/5, 0), ×4, 32 cm⁻¹, 2.6 km/s, 0.42 ps, 1.8%; branch 3 at q = (0, 0, 1/5), ×2, 30 cm⁻¹, 3.8 km/s, 0.36 ps, 1.6%; branch 2 at q = (1/7, 1/5, −1/5), ×4, 33 cm⁻¹, 2.5 km/s, 0.32 ps, 1.0%; branch 2 at q = (1/7, 1/5, 1/5), ×4, 34 cm⁻¹, 2.5 km/s, 0.30 ps, 0.9%; branch 2 at q = (0, 1/5, 1/5), ×4, 27 cm⁻¹, 2.5 km/s, 0.25 ps, 0.9%. The modes nearest Γ also stand for the longer waves that the mesh misses, so their shares, and those of the lowest frequencies, depend on the mesh. The four-phonon rates are sampled at random, so the lifetime and share of a mode that is scattered mostly that way can be far off.", "It would be 8% higher without four-phonon scattering, the same with one isotope of each element, and the same by relaxation times, which treat every collision as resisting the flow. Tunnelling between modes gives 92% of it, or 0.62 W/(m K), which is left out of the shares of the heat above. In grains of 100 nm, whose walls scatter every phonon, it is 0.68 W/(m K), or 100% as much. That includes 0.62 W/(m K) of tunnelling, which was calculated again with the walls' scattering added to the modes' widths. Of the heat in those grains, tunnelling aside, half is carried below 135 cm⁻¹ and nine tenths below 570, and the lowest three branches carry 26%. With tunnelling, the conductivity within such a grain is 0.71 W/(m K) along a, 0.63 along b and 0.68 along c. Tunnelling isn't calculated again for the mean values without four-phonon scattering and with one isotope of each element, but is held at 0.62 W/(m K).", "By the fitted force constants, the lowest optical mode at Γ is 39 cm⁻¹, with 59% of its kinetic energy on F (32% on F2) and 31% on Na; and the lowest mode of the waves that double the cell, at q = (0, 0, 1/2), is 23 cm⁻¹, with 69% of its kinetic energy on F (32% on F2 and 14% on F5), 16% on Na and 12% on Sr. Under 40 cm⁻¹ the fit can be off by tens of cm⁻¹, and can hide a weak instability. A mode can be low because its atoms are heavy, so these shares needn't show which atom is held most loosely.", "At 600 K its phonons are strongly damped. Heat then also shifts their frequencies, which is left out, and can change the value by a third or more.", "In its harmonic spectrum, by frozen waves, a mode at Γ or on the zone's boundary is too soft, beside the calculation's noise, to be sure of its frequency or that it's real.", "The remaining notes are on the crystal's structure and ground state.", "The magnetic order is undecided, since the lowest states are too close to rank with confidence.", "The gap depends on the order: in r²SCAN+U and on the same k-points, another state, with opposed spins and no net moment, has a gap that is 0.08 eV wider."]}, "run_times": {"this_property": ["Drawing of randomly displaced supercells: 4 s on 4 vCPUs (Intel Xeon).", "r²SCAN+U single point, 74 runs (spin-polarised): from 21 s (180 atoms, 1 k-point) to 2.1 min (180 atoms, 4 k-points) on 16 vCPUs, summing to 71 min.", "PBEsol+U single point, 2 runs (36 atoms, spin-polarised): 16 s (24 k-points) and 35 s (90 k-points) on 16 vCPUs (AMD EPYC).", "PBEsol+U relaxation (36 atoms, 24 k-points, spin-polarised, 5 steps): 19 s on 16 vCPUs (AMD EPYC).", "PBEsol+U single point with band energies, 2 runs (36 atoms, 90 k-points, spin-polarised): 48 s (bands at 26 k-points) and 76 s (bands at 79 k-points) on 16 vCPUs (AMD EPYC).", "PBEsol+U DFPT permittivity and Born charges with their ground state (36 atoms, 24 k-points, further k-points of its own for the field's response, spin-polarised): 2.5 min on 16 vCPUs (Intel Xeon).", "phono3py and FourPhonon, phonon Boltzmann transport with three-phonon scattering and randomly sampled four-phonon processes, after a fit of force constants to given forces (36 atoms, 175 three-phonon q-points): 15 min on 16 vCPUs (Intel Xeon).", "Together these used 24 vCPU-hours."]}}